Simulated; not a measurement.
{"formula": "SrBi2O6", "space_group": "P-31m", "property": "relaxed structure and ground state", "method": {"name": "PBEsol", "program": "VASP 6.6.1", "in_general": "The crystal is relaxed with density functional theory in VASP, a plane-wave PAW code, using PBEsol, a GGA functional, with spin. DFT starts from a learned potential's guess (PET-MAD or PET-OMat) where that lies near the starting structure, and from the starting structure too where the guess goes far. A few collinear magnetic orders are tried wherever a moment survives, and the relaxation keeps the starting symmetry unless such an order lowers it. All this is at 0 K, for perfectly ordered crystals, without zero-point energy, spin–orbit coupling, a Hubbard U or long-range dispersion forces. VASP gives the energies, forces and stresses, and our own optimiser moves the atoms and the cell, with the stress corrected for the finite cutoff."}, "values": {"volume_Å3_per_atom": 16.0, "density_g_per_cm3": 6.94, "formation_energy_eV_per_atom": -1.421, "band_gap_eV": 1.29, "least_direct_gap_eV": 1.58, "magnetic_order": "none"}, "structure": {"cell": {"a": 5.576, "c": 5.347}, "sites": [["Sr", "1a", 0, 0, 0], ["Bi", "2d", "1/3", "2/3", 0.5], ["O", "6k", 0.3697, 0, 0.2801]], "relaxed_in": "PBEsol", "starting_structure": "a measured one from the Crystallography Open Database", "before_relaxation": {"space_group": "P-31m", "cell": {"a": 5.541, "c": 5.34}, "sites": [["Sr", "1a", 0, 0, 0], ["Bi", "2d", "1/3", "2/3", 0.5], ["O", "6k", 0.3722, 0, 0.2764]]}}, "measured": ["Measured at an unlisted temperature: a = 5.541 Å and c = 5.340 Å (Kumada et al., Journal of Asian Ceramic Societies 2, 150, 2014; COD 1544910). The relaxed volume is 1.4% larger. In the measured cell, the relaxed fractional coordinates put every atom within 0.03 Å of its measured place."], "notes_on_the_results": {"notes": ["Relaxed SrBi₂O₆: space group P-31m, 9 atoms in the primitive cell, 16.00 Å³ per atom, 6.94 g/cm³", "Neighbours: Sr has 6 O at 2.55 Å [SrO₆ octahedron]. Bi has 6 O at 2.12 Å [BiO₆ octahedron, angles 81 to 95°]. O has 2 Bi at 2.12 Å (99° apart) and 1 Sr at 2.55 Å. The shortest Bi–Bi distance is 3.22 Å.", "Formation energy: −1.421 eV per atom, from fcc Sr (space group Fm-3m), rhombohedral Bi (space group R-3m) and O₂ molecules.", "Magnetism: no moments survive from a start with parallel spins.", "Band gap (PBEsol): 1.29 eV, indirect, from a point near k = (0.34, 0.33, 0.24) to Γ. The least direct gap is 1.58 eV, at Γ. Here k is in the reciprocal axes of the conventional cell."]}, "run_times": {"this_calculation": ["VASP, PBEsol single point, 2 runs (9 atoms): 31 s (150 k-points) and 1.8 min (4×4×4 k-mesh, spin-polarised, light settings) on 16 vCPUs (Intel Xeon).", "The learned potential PET-OMat, finite-difference Hessian to precondition DFT's relaxation (9 atoms): 11 s on 4 vCPUs (AMD EPYC).", "VASP, PBEsol relaxation (9 atoms, 4×4×4 k-mesh, 4 steps): 65 s on 16 vCPUs (AMD EPYC).", "VASP, PBEsol single point with band energies (9 atoms, 80 k-points, bands at 102 k-points): 65 s on 16 vCPUs (AMD EPYC).", "Together these used 72 vCPU-minutes."]}}